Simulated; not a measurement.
{"formula": "NbMnCoIr", "space_group": "Pmmm", "property": "orbital make-up of the electronic states", "method": {"name": "r²SCAN, with Löwdin's projections of the states", "program": "our DFT code", "known_error": "In our tests on 61 crystals, our DFT code and VASP agreed within 0.05 eV on a centre and 1 point on a share nine times in ten, but another choice of orbitals often changes a share by 10 to 60% of itself, and typically moves a centre by 0.1 eV, or by 0.3 for an early metal's d and 0.7 for a metal's p."}, "notes": ["Our DFT code projects the states on free atoms' orbitals, made orthogonal by Löwdin's method, and our own script averages over energy, so counts and shares are approximate.", "A shell's centre is the mean energy of the middle 80% of its filled states, over all its element's atoms, and its marks are the means around their 10% and 90% points. Its count includes its share of the bonds, so a formally empty shell has one too.", "Energies are from the Fermi level, and states are counted down to −12 eV, or −17 for Nb 4d. A shell may have gaps between its marks, so its centre is a mean and needn't be a level. Weight in a distant band can pull a mark far out, and the centre too.", "Densities of states are of both spins, and are converged to about 5%, except beside narrow peaks and in dips. Those at the Fermi level are averaged over about 0.1 eV, so beside a steep edge they take in its tail.", "The rest of the states lies in shells that aren't named, such as most elements' outer s, or in no orbital, as between the atoms. Most metals' empty p shells aren't projected on, so their neighbours' counts and shares take in part of that weight.", "These states are calculated without spin–orbit coupling, which would split Ir 5d.", "The remaining notes are on the crystal's structure and ground state.", "r²SCAN puts the magnetic metals Cr, Fe and Co too low in energy beside many of their compounds, so one that has been made can seem unstable, most of all where that element is among its competing phases.", "r²SCAN can give a metal moments that are too large, or that the real one lacks, and can choose the wrong order."], "caution": "The crystal's structure or ground state is in some doubt; see the notes after the results.", "values": {"filled_shells": {"Nb 4d": {"electrons_per_atom": 4.3, "centre_eV": -3.46, "lower_mark_eV": -5.8, "upper_mark_eV": -0.7}, "Mn 3d": {"electrons_per_atom": 5.5, "centre_eV": -3.11, "lower_mark_eV": -5.1, "upper_mark_eV": -1.5}, "Co 3d": {"electrons_per_atom": 7.7, "centre_eV": -2.66, "lower_mark_eV": -4.5, "upper_mark_eV": -1.4}, "Ir 5d": {"electrons_per_atom": 8.0, "centre_eV": -3.98, "lower_mark_eV": -5.7, "upper_mark_eV": -1.7}}, "states_at_the_fermi_level_per_eV_per_atom": 0.45, "mean_states_per_eV_per_atom_in_ranges_from_the_fermi_level": {"−1.5 to 0 eV": 0.6, "−0.3 to 0 eV": 0.42, "0 to 0.3 eV": 0.56, "0 to 1.5 eV": 1.07}, "shares_at_the_fermi_level_percent": {"Nb 4d": 44, "Ir 5d": 18, "Mn 3d": 13, "Co 3d": 10, "the rest": 15}, "states_at_the_fermi_level_per_eV_per_atom_of_its_element": {"Nb 4d": 0.78, "Mn 3d": 0.24, "Co 3d": 0.18, "Ir 5d": 0.32}}, "structure": {"cell": {"a": 4.347, "b": 3.106, "c": 4.299}, "sites": [["Nb", "1a", 0, 0, 0], ["Mn", "1d", 0.5, 0, 0.5], ["Co", "1f", 0.5, 0.5, 0], ["Ir", "1g", 0, 0.5, 0.5]], "relaxed_in": "r²SCAN", "starting_structure": "a calculated one from the Alexandria database"}, "ground_state": {"method": "r²SCAN", "program": "our DFT code", "energy_above_hull_meV_per_atom": 73, "magnetic_order": "ferromagnetic"}, "notes_on_the_results": {"notes": ["Within 1.5 eV of the Fermi level the density of states, per eV and atom and averaged over about 0.1 eV, is highest (1.74) at +1.30 eV. Within 1.5 eV of the Fermi level it is lowest (0.31) at −0.55 eV.", "The remaining notes are on the crystal's structure and ground state.", "The crystal's relaxation moved far from the starting structure."]}, "run_times": {"this_property": ["Our DFT code, r²SCAN single point with density of states (4 atoms, 704 k-points, 4,725-point k-mesh for the density of states, spin-polarised): 28 s on 16 vCPUs (AMD EPYC)."]}}